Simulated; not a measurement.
{"title": "The binding of Ta–P pairs in Cu", "host": {"structure": "face-centred cubic", "space_group": "Fm-3m (225)", "sites_in_the_supercell": 108, "its_shortest_side_Å": 10.7}, "method": "Plane-wave PAW DFT in VASP 6.6.1, at 0 K and with no zero-point energy, in one periodic supercell of the ideal crystal. The learned potential PET-MAD proposed starts, and r²SCAN relaxed them. PBEsol and RPBE are single points on those structures, scaled to each one's own volume, and might themselves prefer others. All three share r²SCAN's corrections for a denser k-mesh and for elastic images. Relaxations were at a fixed lattice, at 420 eV on a 2×2×2 shifted mesh. The pairs' began shaken, and any symmetry that they nearly ended with was then made exact. The guests' values are from final single points at 500 eV, on a 4×4×4 shifted mesh, with Gaussian smearing of 0.2 eV extrapolated to none. The denser mesh is 6×6×6 shifted, with r²SCAN's density held, so VASP warns of its stress and forces, which aren't used. The potential relaxed 16 placings of the pair, and r²SCAN 3 of those: the nearest few, and the potential's lowest. So a lower form, or a bound one further apart, can have been missed. Sites are compared without the correction for images, with a replaced atom going to the bulk. Alone, Ta was relaxed with spin. No lone moment over 0.15 μB lasted, and the pairs ran without spin. A run with spin began with a few cycles of PBEsol+U, which aren't meant to converge, so that its moments started full. No value has a U.", "definitions": "A binding energy is the total energy of the two lone guests' cells, less that of the pair's cell and the perfect one, so it's positive where they attract. It's corrected for each cell's elastic energy with its periodic images, by point dipoles in an anisotropic continuum, from r²SCAN's stresses and stiffness in all three methods. Each guest is on the site that r²SCAN found lowest for it alone, of those listed as tried, and may shift in a pair. Only the lowest place of each sort is given, and another, such as a second kind of void, can lie within 0.03 eV. The host lacks only the atoms that the guests replace. No further vacancy, antisite or third guest takes part, and nothing precipitates, though any of those may lie far lower. Spins are collinear, with no spin–orbit coupling. A relaxation volume is that by which the free crystal would swell, and a moment is that in the atom's own sphere. A guest's neighbours are the host's atoms up to 0.35 Å beyond its nearest. A lone guest's offset of under 0.1 Å from its site may only be left from a shaken start.", "lab_check": "Pairs of two substitutional guests narrowly missed one of our marks against measurements. For five first-neighbour pairs of In in Cu and Ag, measured by perturbed angular correlation (tabulated by Baumvol et al., Phys. Rev. B 22, 5115), r²SCAN's mean error is 0.032 eV, or 29% of their mean binding, where the mark was 30%. But its mean error in their differences is 78% of the mean difference, where the mark was 70%. The sign is right in those five, and in five of six others of In in Ag (measured by Sternik and Królas). The sixth, In–Mn, attracts in the lab, while r²SCAN finds next to no binding. No other host, and no non-metal guest, was checked.", "known_errors": "The cell's size is probably the largest error. Going from 108 to 256 atoms moved r²SCAN's binding energy of the closest pair by 0.004 eV (2%) for Al–Al in Cu and 0.005 (10%) for Cu–Cu in Al, but by 0.08 (48%) for Ti–O in Al, whose greatest fell by 0.06 (60%). So one of under about 0.1 eV may be the cell's, even where the methods agree. Relaxing at the coarser settings can leave 0.02 eV, which is 20% of a weak binding of 0.1 eV. In five cases, denser meshes moved r²SCAN's by up to 0.024 eV (at most 14% of a case's largest), and the other two methods', with the shared correction, by up to 0.04 (at most 42%). In two, a higher cutoff with harder datasets moved them by up to 0.008 eV (5%). Those tests moved a lone guest's relaxation volume by up to 1.3 Å³ (20%). A harder search with the same potential, from another seed, found no lower pair in 6 of 6 cases. All these tests were in Al or Cu, but for one of the self-consistent mesh in Mo. Halving the smearing moves a binding energy by 0.005 eV on average (5% of a weak one), and by up to 0.025. No second code has repeated these values.", "host's_volume_per_atom_Å³": {"r²SCAN": 11.39, "PBEsol": 11.31, "RPBE": 12.41}, "lone_guests_in_r²SCAN": {"Ta": {"site": "in place of Cu", "neighbours_Å": "12 Cu at 2.59", "off_its_site_Å": 0.0, "Bader_charge": 1.16, "moment_μB": 0.0, "relaxation_volume_Å³": 7.9, "principal_elastic_dipoles_eV": [8.1, 8.1, 8.1]}, "P": {"site": "in place of Cu", "other_sites_tried_eV_above_it": {"between the sites": 2.35}, "neighbours_Å": "12 Cu at 2.53", "off_its_site_Å": 0.0, "Bader_charge": -0.57, "relaxation_volume_Å³": 1.1, "principal_elastic_dipoles_eV": [1.2, 1.2, 1.2]}}, "pairs": [{"distance_Å": 2.52, "binding_energy_eV": {"r²SCAN": 0.324, "PBEsol": 0.296, "RPBE": 0.356}, "of_which_the_corrections_eV": {"for_images": 0.008, "to_the_densest_mesh": -0.011}, "r²SCAN": {"their_sites'_distance_Å": 2.53, "shared_neighbours": 4, "change_in_relaxation_volume_Å³": 0.3, "host's_largest_move_Å": 0.14, "Ta": {"neighbours_Å": "2 Cu at 2.59, 4 Cu at 2.60, 4 Cu at 2.63, 1 Cu at 2.66", "off_its_site_Å": 0.12, "Bader_charge": 1.2}, "P": {"neighbours_Å": "1 Cu at 2.41, 4 Cu at 2.49, 2 Cu at 2.50, 4 Cu at 2.70", "off_its_site_Å": 0.11, "Bader_charge": -0.66}}}, {"distance_Å": 3.59, "binding_energy_eV": {"r²SCAN": -0.154, "PBEsol": -0.136, "RPBE": -0.09}, "of_which_the_corrections_eV": {"for_images": 0.005, "to_the_densest_mesh": -0.001}, "r²SCAN": {"their_sites'_distance_Å": 3.57, "shared_neighbours": 4, "change_in_relaxation_volume_Å³": 0.4, "host's_largest_move_Å": 0.07, "Ta": {"neighbours_Å": "4 Cu at 2.58, 4 Cu at 2.59, 4 Cu at 2.61", "off_its_site_Å": 0.03, "Bader_charge": 1.15}, "P": {"neighbours_Å": "8 Cu at 2.53, 4 Cu at 2.55", "off_its_site_Å": 0.0, "Bader_charge": -0.55}}}, {"distance_Å": 4.46, "binding_energy_eV": {"r²SCAN": 0.033, "PBEsol": 0.031, "RPBE": 0.054}, "of_which_the_corrections_eV": {"for_images": 0.005, "to_the_densest_mesh": -0.005}, "r²SCAN": {"their_sites'_distance_Å": 4.37, "shared_neighbours": 2, "change_in_relaxation_volume_Å³": 0.1, "host's_largest_move_Å": 0.07, "Ta": {"neighbours_Å": "3 Cu at 2.58, 6 Cu at 2.59, 3 Cu at 2.60", "off_its_site_Å": 0.02, "Bader_charge": 1.16}, "P": {"neighbours_Å": "1 Cu at 2.49, 2 Cu at 2.50, 2 Cu at 2.51, 2 Cu at 2.53, 2 Cu at 2.54, 1 Cu at 2.55, 2 Cu at 2.56", "off_its_site_Å": 0.06, "Bader_charge": -0.56}}}], "greatest_binding_energy_of_these_eV": {"r²SCAN": 0.324, "PBEsol": 0.296, "RPBE": 0.356}, "the_methods'_agreement": {"the_closest_form": "attracts in r²SCAN, PBEsol and RPBE", "each_method's_lowest_form": "attracts in r²SCAN, PBEsol and RPBE", "methods_that_prefer_another_form_than_r²SCAN's_by_over_0.02_eV": "none"}, "pairing_constant": {"about": "The number of pairs over the product of the lone guests' numbers, all three counted per host atom, in a dilute solution at equilibrium. It's summed over the listed forms that bind, each by its number of orientations, and has no vibrational or magnetic entropy, so it's good only to an order of magnitude at best. It's less sure where a lone guest rattles on its site, as F does in Cu, whose 24 orientations could as well count as one. The guests may not move fast enough to reach it.", "log10_at_100_°C": {"r²SCAN": 5.5, "PBEsol": 5.1, "RPBE": 5.9}, "log10_at_400_°C": {"r²SCAN": 3.5, "PBEsol": 3.3, "RPBE": 3.7}}, "atoms_near_r²SCAN's_lowest_pair_Å": "Ta 0.00 0.00 0.00; P 1.78 -1.78 0.00; Cu 3.48 -3.48 0.00; Cu 1.70 -3.50 1.80; Cu 1.70 -3.50 -1.80; Cu 3.50 -1.70 1.80; Cu 3.50 -1.70 -1.80; Cu 3.45 0.08 0.00; Cu -0.08 -3.45 0.00; Cu 1.74 1.92 0.00; Cu -1.92 -1.74 0.00; Cu 1.76 0.12 1.91; Cu 1.76 0.12 -1.91; Cu -0.12 -1.76 1.91; Cu -0.12 -1.76 -1.91; Cu -1.89 0.08 1.82; Cu -0.08 1.89 1.82; Cu -1.89 0.08 -1.82; Cu -0.08 1.89 -1.82; Cu -1.88 1.88 0.00", "run_times": ["a reference's energy against its size, by r²SCAN in VASP (1 atoms): 138 s on 32 vCPUs (AMD EPYC).", "a reference's energy against its size, by PBEsol in VASP (1 atoms): 50 s on 32 vCPUs (AMD EPYC).", "a reference's energy against its size, by RPBE in VASP (1 atoms): 55 s on 32 vCPUs (AMD EPYC).", "a relaxation by r²SCAN at the quick settings, in VASP, 12 runs (108 to 109 atoms): 539 to 5,994 s each on 32 vCPUs (AMD EPYC, Intel Xeon).", "the strained host, for its stiffness, by r²SCAN in VASP, 6 runs (1 atoms): 391 to 592 s each on 32 vCPUs (AMD EPYC).", "tests of the perfect cell for a distortion and a moment, by r²SCAN in VASP (108 atoms): 4,659 s on 32 vCPUs (AMD EPYC).", "a single point by r²SCAN at the final settings, and on a denser mesh with its density held, in VASP, 8 runs (108 to 109 atoms): 1,331 to 11,290 s each on 32 vCPUs (AMD EPYC, Intel Xeon).", "a search with the learned potential PET-MAD, 5 runs: 27 to 179 s each on 8 vCPUs (AMD EPYC, Intel Xeon).", "a single point by PBEsol at the final settings, in VASP, 6 runs (108 atoms): 366 to 2,582 s each on 32 vCPUs (AMD EPYC, Intel Xeon).", "a single point by RPBE at the final settings, in VASP, 6 runs (108 atoms): 449 to 2,824 s each on 32 vCPUs (AMD EPYC, Intel Xeon)."]}